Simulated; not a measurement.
{"formula": "Cs2PoO3", "space_group": "P321", "property": "spin–orbit splittings at the band edges", "method": {"name": "r²SCAN with spin–orbit coupling", "program": "dft", "known_error": "In our tests on 11 semiconductors with no atom heavier than tellurium, r²SCAN's split-off energies were typically 5% under the measured ones (in Carrier and Wei, arXiv:cond-mat/0403409), while its gaps are usually too narrow, and its spin splittings have had only one test against measurement (Sakano et al., arXiv:1205.3005)."}, "notes": ["The bands, and so the gap, were made self-consistent with spin–orbit coupling, with no atom moved.", "Coordinates of k are in the reciprocal axes of the conventional cell.", "The remaining notes are on the crystal's structure and ground state.", "Nearly all the compounds of Po from which the hull is built are copies of like elements' compounds, so a missing competing phase is likelier than usual."], "caution": "The crystal's structure or ground state is in some doubt; see the notes after the results.", "values": {"r²SCAN_gap_without_the_coupling_eV": 3.62, "r²SCAN_gap_with_the_coupling_eV": 3.56, "valence_top_at": "near k = (0.01, 0.01, 0.5)", "conduction_bottom_at": "K", "valence_spin_splitting_meV": 2, "valence_spin_splitting_coefficient_α_eV_Å": "under 0.05", "conduction_spin_splitting_meV": 0}, "structure": {"cell": {"a": 6.795, "c": 7.779}, "sites": [["Cs", "1a", 0, 0, 0], ["Cs", "1b", 0, 0, 0.5], ["Cs", "2d", "1/3", "2/3", 0.1156], ["Po", "2d", "1/3", "2/3", 0.6367], ["O", "6g", 0.1121, 0.3875, 0.757]], "relaxed_in": "r²SCAN+rVV10", "starting_structure": "a guess, made by putting other elements into another crystal's structure, with its cell estimated from like compounds, by learned potentials and a fit to DFT's volumes"}, "ground_state": {"method": "r²SCAN+rVV10", "program": "dft", "energy_above_hull_meV_per_atom": 0, "magnetic_order": "none"}, "notes_on_the_results": {"notes": ["Without the coupling, neither edge is a threefold level that lies clear of the other bands, so no split-off energy is given.", "Spins at the valence edge: the band's two branches lie 1.9 meV apart. The edge lies 0.019 Å⁻¹ from A, where time reversal makes them meet, and under 1 meV higher than the band there. Near A they have no splitting that is linear in k, or one with a coefficient under 0.05 eV Å. The fit gives about 0.049, which is too small to be resolved here.", "Spins at the conduction edge: the band's two branches lie within 1 meV of each other. The edge is a valley away from the k-points at which time reversal makes them meet, so it has no linear coefficient. Of such points the band comes nearest to the edge at A, 99 meV higher, near which its branches part by 2αk, with α of 0.28 eV Å along [0 0 1] and 0.17 across it.", "The remaining notes are on the crystal's structure and ground state.", "Spin–orbit coupling narrows the gap in r²SCAN+rVV10 little, if at all. In our tests on such compounds of Pb, Bi or Po, that gap was typically 20 to 30% narrower than HSE06's, which may itself be too wide."]}, "run_times": {"this_property": ["r²SCAN single point, 2 runs (12 atoms): 10 s (36 k-points) and 26 s (144 k-points) on 4 vCPUs (AMD EPYC).", "r²SCAN single point with band energies, 3 runs (12 atoms, 36 k-points): from 11 s (bands at 20 k-points) to 40 s (bands at 40 k-points) on 4 vCPUs (AMD EPYC), summing to 66 s.", "r²SCAN+SOC single point with band energies (12 atoms, 36 k-points, with a search for the band edges over many further k-points): 3.3 min on 16 vCPUs (AMD EPYC).", "Together these used 59 vCPU-minutes."]}}